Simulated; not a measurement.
{"formula": "TaNbIr2", "space_group": "P4/mmm", "property": "plasma frequency and Fermi velocity", "method": {"name": "r²SCAN", "program": "The DFT code and BoltzTraP2 26.3.1", "known_error": "In our tests on 28 metals, its plasma frequencies missed the measured ones by 13% in the median and were mostly too high, most of all in the magnets Fe and FeSn, at 1.7 and 2.6 times the measured."}, "notes": ["BoltzTraP2 interpolated the bands from 288 irreducible k-points. The sums over the Fermi surface are at 300 K, without spin–orbit coupling. The plasma frequency is Drude's, unscreened. All electrons are taken to have one mean free path λ, which isn't calculated. Correlations that make electrons heavier are left out."], "values": {"plasma_frequency_eV": 7.19, "rms_fermi_velocity_1e5_m_per_s": 6.6, "resistivity_times_mean_free_path_1e-16_ohm_m2": 6.63, "lowest_plasma_frequency_eV": 6.34, "highest_plasma_frequency_eV": 7.57, "resistivity_times_mean_free_path_along_best_axis_1e-16_ohm_m2": 5.92, "resistivity_times_mean_free_path_along_worst_axis_1e-16_ohm_m2": 8.76}, "structure": {"cell": {"a": 2.868, "c": 7.707}, "sites": [["Ta", "1a", 0, 0, 0], ["Nb", "1b", 0, 0, 0.5], ["Ir", "2h", 0.5, 0.5, 0.2469]], "relaxed_in": "r²SCAN", "starting_structure": "a calculated one from the Alexandria database"}, "ground_state": {"method": "r²SCAN", "program": "dft", "energy_above_hull_meV_per_atom": 15, "magnetic_order": "none"}, "notes_on_the_results": {"notes": ["The plasma frequency is 7.57 eV in the ab plane and 6.34 along c, with a root mean square of 7.19. On their own k-mesh, these sums have 0.72 states per eV and atom at the Fermi level.", "The resistivity times λ is 5.92 × 10⁻¹⁶ Ω m² in the ab plane and 8.76 along c, with a harmonic mean of 6.63."]}, "run_times": {"this_property": ["r²SCAN single point with band energies, 3 runs (4 atoms, 726 k-points): from 9 s (bands at 126 k-points) to 12 s (bands at 320 k-points) on 4 vCPUs (AMD EPYC), summing to 30 s.", "BoltzTraP2, band interpolation and Boltzmann transport, 2 runs (4 atoms, 8 bands): 14 s (288 irreducible k-points) and 15 s (126 irreducible k-points) on 4 vCPUs (AMD EPYC).", "Together these used 3.9 vCPU-minutes."]}}